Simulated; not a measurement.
{"material": "amorphous Hf₅₉Si₄₁ oxide", "nominal_atomic_percent": {"Hf": 19.67, "O": 66.67, "Si": 13.67}, "how_its_cells_were_made": "The learned potential PET-MAD-S 1.6 cooled 6 melts of about 102 atoms (starting temperature 4200 to 4500 K) at 91 to 98 K/ps, with its pressure corrected to DFT's, to 45% of their starting temperature, and then to 300 K in a few ps. VASP, in r²SCAN+rVV10 without spin, then relaxed each glass's atoms and volume at 0 K. Springs kept the hot anions from pairing. So fast a quench leaves more disorder than a real glass has, and the composition may really crystallise or unmix.", "cell": "Number 5 of 6. One cell's values scatter about the glass's.", "atoms_in_the_cell": {"Hf": 20, "O": 68, "Si": 14}, "structure": {"method": "A learned potential's quench, last relaxed in r²SCAN+rVV10 by our DFT code.", "cubic_cell_side_angstrom": 11.016, "positions_angstrom": {"Hf": [[3.51, 3.93, 10.47], [5.22, 6.64, 5.47], [10.08, 4.29, 4.9], [10.88, 0.65, 9.19], [9.25, 8.12, 6.08], [2.23, 10.57, 2.8], [3.98, 1.65, 4.66], [0.96, 2.63, 0.81], [5.35, 10.76, 2.4], [4.27, 8.95, 7.73], [8.61, 0.44, 4.04], [4.3, 3.92, 7.06], [6.97, 2.87, 5.67], [8.25, 1.28, 0.33], [0.78, 4.03, 8.43], [7.8, 6.48, 3.54], [7.45, 0.22, 7.82], [6.24, 3.26, 2.12], [6.37, 9.71, 5.39], [7.05, 7.52, 8.56]], "O": [[2.53, 9.39, 7.0], [1.27, 3.92, 10.37], [6.53, 1.25, 1.55], [2.81, 3.99, 8.35], [0.76, 4.92, 6.45], [0.73, 0.61, 1.63], [3.01, 6.54, 2.88], [5.0, 2.21, 6.4], [0.13, 2.68, 5.32], [3.79, 1.02, 2.66], [10.77, 3.43, 2.13], [10.55, 0.42, 4.15], [3.9, 9.16, 2.84], [1.99, 1.15, 4.24], [4.96, 3.84, 0.81], [5.37, 7.02, 7.58], [10.22, 7.5, 0.06], [4.85, 10.93, 4.67], [7.07, 0.2, 9.91], [7.22, 2.37, 7.79], [5.68, 2.56, 3.96], [4.7, 8.51, 5.71], [0.32, 2.23, 8.15], [2.88, 3.36, 5.55], [5.16, 3.57, 9.01], [1.84, 7.81, 0.31], [3.35, 5.72, 5.89], [0.84, 0.19, 6.37], [8.31, 7.34, 1.88], [3.46, 8.29, 9.41], [7.1, 7.53, 5.23], [1.65, 9.52, 4.43], [1.69, 11.01, 9.6], [0.55, 6.42, 2.04], [9.93, 10.56, 10.8], [0.07, 8.65, 6.42], [7.75, 7.05, 10.32], [10.28, 1.99, 10.76], [5.92, 8.98, 9.32], [0.19, 9.19, 1.82], [4.41, 0.04, 9.84], [6.93, 10.29, 3.47], [5.6, 10.43, 7.23], [2.26, 4.21, 1.66], [3.32, 5.84, 10.3], [8.68, 9.67, 5.0], [8.56, 2.57, 4.46], [6.74, 4.87, 3.2], [7.74, 9.08, 7.36], [9.46, 6.48, 4.93], [2.83, 1.9, 10.97], [7.43, 2.81, 10.34], [4.4, 7.5, 0.87], [5.45, 7.11, 3.4], [5.93, 4.69, 6.06], [8.71, 4.26, 6.42], [5.89, 9.79, 0.78], [9.23, 4.96, 3.18], [8.28, 2.96, 1.67], [10.01, 4.84, 8.73], [7.35, 4.86, 8.6], [9.12, 0.18, 2.0], [1.29, 4.99, 4.04], [2.94, 10.39, 0.87], [7.36, 0.71, 5.78], [9.35, 0.14, 8.09], [9.15, 5.17, 0.59], [8.68, 6.72, 7.55]], "Si": [[1.82, 5.5, 2.53], [6.78, 3.37, 9.02], [2.06, 4.78, 5.48], [0.59, 1.17, 5.1], [8.76, 5.12, 7.82], [8.82, 6.77, 0.45], [4.21, 7.59, 2.47], [3.28, 7.39, 10.7], [9.38, 4.14, 1.8], [1.3, 9.63, 6.01], [0.45, 7.72, 1.06], [10.5, 10.6, 1.29], [2.94, 0.29, 10.58], [5.77, 10.25, 10.3]]}}, "density": {"method": "The volume that VASP's r²SCAN+rVV10 gave after the learned potential's quench.", "known_error": "It was 4% from the measured density (root mean square) in 45 oxide glasses and dense films.", "g_per_cm3": 6.27}, "thermal_conductivity": {"method": "Calculated by the harmonic theory of Allen and Feldman, in r²SCAN+rVV10 without spin, by our plane-wave PAW DFT code. That relaxed the cell's atoms again at its volume, to 0.003 eV/Å, and found its force constants by perturbation theory, at 500 eV and Γ. They were interpolated to 4×4×4 wavevectors, with the long-ranged forces of the Born charges. A mode's diffusivity sums its couplings to the others by the heat flux, and we gave that sum's delta function a Gaussian's standard deviation of 1.2 meV, which is four spacings of the lower half of the modes. The modes have Bose–Einstein statistics, and the structure is frozen at every temperature. Anharmonicity, the long free paths of sound waves, any electrons' heat and a film's interfaces are left out.", "known_error": "It usually reads low, and it failed its check on films. For about 55 bulk oxide glasses at room temperature, it gave a median 0.8 of the measured value, and 0.65 to 1.1 for eight in ten. About a quarter of those were measured as diffusivities, which we multiplied by our own heat capacities. For 19 oxide and nitride films the median was 0.8 too, but that range was 0.5 to 1.6, and it predicted the changes between one laboratory's films no better than assuming none. In–Zn and In–Ga–Zn oxides read 0.45 to 0.75, and no oxide of Hf or Zr could be checked. Other temperatures are nearly unchecked, and the cold values can be much lower still, as Si₃N₄'s was at 100 K.", "at_300_k_w_per_m_k": 0.681, "along_x_y_and_z_at_300_k_w_per_m_k": [0.709, 0.669, 0.665], "by_temperature_w_per_m_k": {"100 K": 0.36, "150 K": 0.482, "200 K": 0.57, "250 K": 0.634, "300 K": 0.681, "400 K": 0.745, "500 K": 0.784, "600 K": 0.808}}, "dielectric_response": {"method": "Perturbation theory in r²SCAN+rVV10 by our DFT code, on a shifted 2×2×2 mesh, with the ions' part from the harmonic modes at Γ. One soft mode can dominate that part in a cell.", "known_error": "These weren't themselves checked against measurements. In 356 oxide cells both constants were a median 2% above those of a method in VASP, whose static constant erred by about 25% against measured oxides. That one was 1.6 to 1.8 times too high for five of nine films with much La or Zr, and only 0.4 to 0.6 of the four highest measured constants, those of Nb₂O₅, SrTa₂O₆, LaLuO₃ and a bismuth borate.", "electronic_dielectric_constant": 3.37, "static_dielectric_constant": 11.5, "mean_born_charges_e": {"Hf": 4.7, "O": -2.12, "Si": 3.59}}, "run_times": ["r²SCAN+rVV10 relaxation, perturbation theory with a field and Allen–Feldman sums in our DFT code (102 atoms): 738 s on 16 vCPUs (AMD EPYC)."]}